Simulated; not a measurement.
{"formula": "BaCaCdBr6", "space_group": "P-31c", "property": "relaxed structure and formation energy", "method": {"name": "r²SCAN+rVV10", "program": "dft"}, "notes": ["A learned potential took the relaxation's first steps, and DFT finished it. No distortion of lower symmetry was looked for, except any that an order of spins or orbitals brings, so the crystal may be unstable against one.", "The hull is built from a list of measured and predicted phases of these elements, in the same method. Most of those were relaxed by a learned potential and then loosely by DFT, which in a few left the potential's cell as it was.", "The formation energy is relative to bcc Ba, fcc Ca, hcp Cd and solid Br₂.", "Our list of phases has no other structure of this formula, so none was compared.", "The gap of a halide in r²SCAN+rVV10 is typically 25 to 35% too narrow, by our tests."], "values": {"formation_energy_eV_per_atom": -1.913, "energy_above_hull_meV_per_atom": 54, "cohesive_energy_eV_per_atom": 3.54, "band_gap_eV": 4.2, "gap_is_direct": true, "least_direct_gap_eV": 4.2, "density_g_per_cm3": 4.07, "volume_Å3_per_atom": 34.84, "magnetic_order": "none", "dimensions_of_bonding": 3, "is_polar": false, "nearest_neighbours_Å": {"Cd–Br": 2.78, "Ca–Br": 2.88, "Ba–Br": 3.21}, "neighbours": {"Ba": "6 Br at 3.21 Å [BaBr₆ octahedron]", "Ca": "6 Br at 2.88 Å [CaBr₆ octahedron, angles 82 to 96°]", "Cd": "6 Br at 2.78 Å [CdBr₆ octahedron, angles 86 to 96°]", "Br": "1 Cd at 2.78 Å, 1 Ca at 2.88 Å and 1 Ba at 3.21 Å"}, "lowest_mixture_of_other_formulas": [{"formula": "BaBr2", "space_group": "Pnma", "share_of_atoms": 0.333, "formation_energy_eV_per_atom": -2.556, "structure_is_from": "the Materials Project"}, {"formula": "CdBr2", "space_group": "P6_3mc", "share_of_atoms": 0.333, "formation_energy_eV_per_atom": -1.048, "structure_is_from": "the Materials Project"}, {"formula": "CaBr2", "space_group": "R-3m", "share_of_atoms": 0.333, "formation_energy_eV_per_atom": -2.298, "structure_is_from": "Alexandria"}], "energy_above_that_mixture_meV_per_atom": 54}, "structure": {"cell": {"a": 7.269, "c": 13.702}, "sites": [["Ba", "2b", 0, 0, 0], ["Ca", "2c", "1/3", "2/3", 0.25], ["Cd", "2d", "2/3", "1/3", 0.25], ["Br", "12i", 0.0106, 0.3706, 0.6317]], "relaxed_in": "r²SCAN+rVV10", "before_relaxation": {"source": "a calculated one from the Alexandria database", "space_group": "P-31c", "cell": {"a": 7.387, "c": 14.036}, "sites": [["Ba", "2b", 0, 0, 0], ["Ca", "2c", "1/3", "2/3", 0.25], ["Cd", "2d", "2/3", "1/3", 0.25], ["Br", "12i", 0.0094, 0.3677, 0.6339]]}}, "notes_on_the_results": {"notes": ["Through its 6 Br, Ba shares corners with 6 Ca and 6 Cd. Through its 6 Br, Ca shares edges with 3 Cd, and corners with 6 Ba. Through its 6 Br, Cd shares edges with 3 Ca, and corners with 6 Ba.", "The CaBr₂ in the mixture lies 7 meV per atom below a measured form, which is in space group Pnnm (COD 4031227).", "No moments survive from a start with parallel spins.", "The band gap is direct, at Γ. The valence bands are as high at a point near k = (0.17, 0.17, 0), to within 0.01 eV. Here k is in the reciprocal axes of the conventional cell."], "on_the_method": {"known_error": "On compounds with a large volume per atom in our tests, it missed measured formation enthalpies by 0.06 eV per atom and volumes by 1.7% on average. Its competing phases and elements may have used any of our builds. Put on one zero, their energies agreed within 0.13 meV per atom in nine of ten, but about one magnetic run in fifty ended in another state."}}, "run_times": {"relaxation_and_ground_state": ["The learned potential PET-MAD, first guess at the structure, which DFT may not use (18 atoms): 10 s on 4 vCPUs (Intel Xeon).", "r²SCAN+rVV10 single point, 2 runs (18 atoms): 4 s (75 k-points) and 21 s (32 k-points, spin-polarised) on 16 vCPUs.", "r²SCAN+rVV10 relaxation (18 atoms, 32 k-points, 6 steps): 17 s on 16 vCPUs (Intel Xeon).", "r²SCAN+rVV10 single point with band energies, 2 runs (18 atoms, 32 k-points): 6 s (bands at 29 k-points) and 10 s (bands at 15 k-points) on 16 vCPUs.", "Together these used 16 vCPU-minutes."]}}